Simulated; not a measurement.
{"material": "amorphous SiO₂/largely crystalline HfO₂ with an oxide layer of 75% Mg and 25% Li", "family": "dipole layers between amorphous silica and largely crystalline hafnia", "design": {"dopant": "Mg", "codopant": "Li", "share": 25}, "added_cations_1e14_per_cm2": {"Li": 1.81, "Mg": 5.44}, "method": "Learned potentials made this structure. NEP89 quenched the two films, and PET-MAD relaxed them, and then, with every mass set to 25 u, melted the middle of the stack at 5000 K, held it at 3200 K for 4.5 ps, cooled it to 1400 K in 9 ps and then to 100 K, and relaxed it. r²SCAN at 500 eV (PAW, Γ point, dipole correction) then relaxed it for up to 12 steps, towards 0.12 eV/Å. Atoms tagged 0 stayed where the potentials put them, and those tagged 2 moved as one body. The undoped stacks' and crystalline oxides' values were calculated beforehand in the DFT code, with the same PAW files. A threshold shift is the vacuum step of a blank, which is the same stack with a layer of HfO₂, less this stack's.", "check_against_measurements": "This method missed its check: for six elements, differences between mean shifts were 0.32 V off, where 0.25 was allowed and predicting no change gives 0.44. That supports a large change's direction, and not its size. The other quantities are unchecked. No measured shift was compared for Li.", "limits": "There is no silicon channel, gate metal or fixed charge, and the layer was put at the interface by hand. The potentials have no explicit long-range electrostatics. PET-MAD's energies favour large dipoles more than r²SCAN's do, so it probably exaggerates differences between layers. The slab's free faces can set its gap. The melt's height is fixed by an assumed volume for each oxide, which the added thickness mostly repeats.", "note": "This is one small glass. Its step scatters from glass to glass by 0.6 to 1.2 V, depending on the layer, so only the mean of many is a prediction. A state's shares are as the DFT code divides it among the atoms, and another division would give other shares.", "zero_of_the_shifts": "The blank only adds HfO₂ to HfO₂, which should shift nothing, yet its vacuum step lies 0.26 ± 0.05 V from that of the stack with no layer, for an unknown cause. So the zero of these shifts is unsure by about that much, and those from the blank were mostly more negative than the measured ones.", "threshold_shift_of_all_cells_V": {"mean": -0.521, "standard_error": 0.086, "cells": 126, "mean_from_the_stack_with_no_layer": -0.262}, "r2SCAN": {"vacuum_step_hafnia_less_silica_eV": -1.819, "slab_gap_eV": 3.762, "highest_filled_state_shares": {"Si": 0.03, "O": 0.95, "Hf": 0.0, "Mg": 0.01, "Li": 0.0}, "lowest_empty_state_shares": {"Si": 0.0, "O": 0.4, "Hf": 0.6, "Mg": 0.0, "Li": 0.0}, "threshold_shift_V": 0.203, "largest_force_left_eV_per_angstrom": 0.283, "dopants": {"Li": {"effective_coordination_number": 3.9, "oxygen_bond_angstrom": 1.973, "share_of_its_oxygens_on_Si": 0.25, "share_of_its_oxygens_on_Hf": 0.75}, "Mg": {"effective_coordination_number": 3.93, "oxygen_bond_angstrom": 2.012, "share_of_its_oxygens_on_Si": 0.42, "share_of_its_oxygens_on_Hf": 0.74}}, "Si_O_Si_bridges": 41, "oxygens_on_one_Si": 14, "O_O_bonds": 0}, "structure_from_the_learned_potentials": {"cell_angstrom": [10.5, 10.5, 28.0], "elements": "Si O Si O O O O O O Si O O O O Si Si O Si O Si O O O O Si O Si Si O O Si O O Si Si Si O O O Si O Si O O O Si Si Si Si O O O O O O O O O O O Si Si O O Si O O Si O O O O Hf O O O O O O O O O O O Hf Hf Hf O Hf O O O O O Hf Hf O O Hf O Hf O O O Hf O O O O Hf Hf O O Hf O O O O Hf Hf O O Hf Hf O O Hf O O Hf O O O Hf Hf O O O Hf O Hf O Hf O Mg Mg Mg O O Mg Li O O Mg O O O Mg Li", "tags": "111010101100101011100001100001100000100110101101111001101110001000011100111121222112111212221112212122221211222122212111211211122111122112212222111111111111111", "positions_angstrom": [[4.91, 8.724, 13.875], [2.129, 1.615, 10.62], [2.992, 0.28, 11.099], [9.895, 1.526, 6.296], [7.909, 5.311, 15.06], [2.95, 8.216, 5.574], [4.391, 0.967, 11.605], [3.954, 6.67, 8.998], [7.694, 5.019, 12.289], [9.42, 9.807, 14.535], [7.539, 0.433, 5.527], [5.524, 9.154, 5.498], [2.17, 10.188, 12.334], [8.316, 4.594, 7.939], [6.616, 8.843, 11.136], [4.426, 3.384, 8.821], [7.352, 5.926, 9.832], [7.228, 4.483, 9.1], [10.154, 0.969, 10.241], [0.412, 2.685, 6.838], [1.203, 8.597, 7.485], [1.874, 0.763, 8.463], [1.94, 2.366, 6.422], [9.735, 6.071, 11.149], [8.125, 6.215, 11.201], [10.326, 4.081, 6.274], [7.068, 9.426, 5.969], [8.041, 10.284, 8.568], [0.317, 2.795, 8.467], [5.655, 8.26, 10.004], [3.452, 4.019, 14.412], [9.375, 7.399, 7.519], [2.1, 6.208, 7.068], [9.219, 7.242, 5.902], [4.06, 9.236, 6.228], [2.875, 1.327, 7.273], [6.125, 2.898, 12.419], [3.12, 4.274, 8.493], [8.546, 5.795, 5.576], [7.59, 3.352, 11.872], [5.714, 9.224, 12.464], [1.636, 7.568, 6.295], [7.658, 7.689, 11.694], [5.764, 4.244, 8.468], [7.599, 3.379, 10.241], [4.62, 2.551, 11.896], [8.265, 1.59, 6.404], [4.232, 8.328, 9.268], [0.565, 6.825, 10.614], [4.463, 3.24, 10.436], [7.572, 9.981, 10.232], [0.289, 7.352, 5.369], [3.415, 0.221, 6.229], [1.519, 7.292, 11.827], [3.344, 9.425, 10.142], [9.588, 9.929, 8.232], [2.546, 5.279, 13.986], [4.672, 9.822, 15.027], [0.531, 9.971, 15.038], [7.849, 1.303, 7.983], [10.303, 8.498, 8.282], [2.657, 5.803, 8.542], [1.457, 5.903, 9.638], [7.112, 9.356, 7.601], [8.732, 4.411, 6.395], [4.313, 8.902, 7.779], [8.168, 8.371, 5.367], [0.889, 1.584, 9.493], [8.69, 2.44, 12.547], [0.023, 8.126, 9.826], [4.19, 2.051, 7.919], [7.878, 3.098, 5.902], [4.272, 10.021, 16.997], [0.655, 7.293, 14.541], [0.899, 6.014, 18.976], [9.552, 0.299, 17.232], [0.8, 4.246, 22.632], [4.28, 0.639, 18.943], [4.302, 4.247, 22.632], [0.801, 9.496, 22.632], [9.553, 1.837, 20.623], [6.087, 0.418, 17.07], [6.054, 5.914, 17.038], [7.802, 9.494, 22.632], [9.534, 7.043, 18.52], [4.466, 4.546, 17.092], [6.191, 7.209, 18.513], [4.303, 9.495, 22.632], [2.652, 7.193, 18.436], [6.052, 9.812, 20.812], [6.05, 1.839, 20.623], [9.553, 9.812, 20.812], [5.878, 7.586, 14.51], [7.851, 3.169, 18.716], [1.236, 8.771, 13.309], [2.551, 8.345, 22.203], [4.298, 7.055, 22.57], [4.178, 3.174, 18.521], [9.553, 3.095, 22.205], [3.075, 3.425, 15.882], [4.302, 5.68, 21.102], [7.804, 4.246, 22.633], [7.804, 7.054, 22.573], [4.303, 1.805, 22.579], [7.832, 4.512, 17.029], [2.551, 4.564, 20.814], [2.585, 0.706, 16.94], [2.613, 5.826, 16.937], [9.553, 4.559, 20.81], [6.052, 3.095, 22.206], [9.553, 8.344, 22.203], [6.138, 3.315, 16.906], [0.802, 7.053, 22.576], [4.303, 0.433, 21.107], [2.546, 7.091, 20.618], [4.266, 5.942, 18.94], [0.803, 1.804, 22.578], [2.497, 8.542, 16.822], [6.215, 5.767, 13.88], [0.923, 9.994, 17.091], [2.554, 1.842, 20.624], [3.363, 8.035, 13.7], [9.509, 2.037, 18.34], [2.552, 3.097, 22.207], [4.594, 8.408, 18.198], [9.804, 9.561, 12.929], [2.538, 1.975, 18.546], [6.053, 4.563, 20.814], [6.053, 7.088, 20.62], [6.156, 1.907, 18.472], [7.832, 5.841, 18.954], [0.896, 0.616, 18.97], [9.192, 3.084, 16.576], [7.803, 0.43, 21.105], [0.801, 5.682, 21.102], [7.825, 0.682, 19.052], [7.878, 8.331, 18.127], [7.802, 1.804, 22.574], [0.803, 0.432, 21.106], [0.876, 3.094, 18.272], [7.804, 5.679, 21.103], [9.555, 7.088, 20.62], [6.052, 8.345, 22.202], [2.553, 9.816, 20.815], [9.37, 6.72, 15.172], [7.778, 10.045, 16.512], [3.213, 6.369, 12.485], [5.046, 5.92, 12.358], [4.903, 4.684, 14.916], [2.4, 6.859, 15.256], [9.057, 9.763, 18.819], [8.437, 0.529, 14.757], [0.354, 8.511, 18.31], [0.876, 4.771, 17.34], [3.654, 3.05, 13.112], [8.752, 8.58, 15.366], [9.695, 5.832, 16.947], [9.244, 0.69, 11.83], [8.76, 2.342, 14.73]]}, "structure_after_r2SCAN": {"cell_angstrom": [10.5, 10.5, 28.0], "elements": "Si O Si O O O O O O Si O O O O Si Si O Si O Si O O O O Si O Si Si O O Si O O Si Si Si O O O Si O Si O O O Si Si Si Si O O O O O O O O O O O Si Si O O Si O O Si O O O O Hf O O O O O O O O O O O Hf Hf Hf O Hf O O O O O Hf Hf O O Hf O Hf O O O Hf O O O O Hf Hf O O Hf O O O O Hf Hf O O Hf Hf O O Hf O O Hf O O O Hf Hf O O O Hf O Hf O Hf O Mg Mg Mg O O Mg Li O O Mg O O O Mg Li", "tags": "111010101100101011100001100001100000100110101101111001101110001000011100111121222112111212221112212122221211222122212111211211122111122112212222111111111111111", "positions_angstrom": [[5.11, 8.7, 13.72], [2.21, 1.627, 10.597], [3.117, 0.313, 11.05], [9.895, 1.526, 6.296], [8.224, 5.307, 14.847], [2.95, 8.216, 5.574], [4.568, 0.961, 11.431], [3.954, 6.67, 8.998], [7.772, 5.046, 12.205], [9.757, 9.753, 14.267], [7.539, 0.433, 5.527], [5.524, 9.154, 5.498], [2.428, 10.27, 12.376], [8.316, 4.594, 7.939], [6.705, 8.843, 11.032], [4.426, 3.384, 8.821], [7.388, 5.949, 9.787], [7.226, 4.499, 9.079], [10.221, 0.974, 10.314], [0.412, 2.685, 6.838], [1.203, 8.597, 7.485], [1.874, 0.763, 8.463], [1.94, 2.366, 6.422], [9.803, 6.066, 11.149], [8.195, 6.237, 11.13], [10.326, 4.081, 6.274], [7.068, 9.426, 5.969], [8.041, 10.284, 8.568], [0.317, 2.795, 8.467], [5.696, 8.217, 9.964], [3.63, 3.939, 14.342], [9.375, 7.399, 7.519], [2.1, 6.208, 7.068], [9.219, 7.242, 5.902], [4.06, 9.236, 6.228], [2.875, 1.327, 7.273], [6.282, 2.852, 12.368], [3.12, 4.274, 8.493], [8.546, 5.795, 5.576], [7.708, 3.394, 11.796], [5.856, 9.257, 12.358], [1.636, 7.568, 6.295], [7.759, 7.713, 11.608], [5.764, 4.244, 8.468], [7.628, 3.384, 10.18], [4.777, 2.514, 11.84], [8.265, 1.59, 6.404], [4.264, 8.319, 9.256], [0.617, 6.797, 10.561], [4.499, 3.285, 10.445], [7.577, 9.983, 10.162], [0.289, 7.352, 5.369], [3.415, 0.221, 6.229], [1.708, 7.197, 11.68], [3.386, 9.419, 10.127], [9.588, 9.929, 8.232], [2.756, 5.196, 13.861], [4.873, 9.84, 14.817], [0.848, 9.914, 14.805], [7.849, 1.303, 7.983], [10.303, 8.498, 8.282], [2.657, 5.803, 8.542], [1.407, 5.831, 9.561], [7.112, 9.356, 7.601], [8.732, 4.411, 6.395], [4.313, 8.902, 7.779], [8.168, 8.371, 5.367], [0.917, 1.593, 9.506], [8.925, 2.648, 12.442], [0.064, 8.115, 9.818], [4.19, 2.051, 7.919], [7.878, 3.098, 5.902], [4.65, 9.992, 16.778], [0.98, 7.275, 14.444], [1.343, 5.988, 18.678], [9.944, 0.303, 16.905], [1.248, 4.201, 22.344], [4.693, 0.594, 18.667], [4.749, 4.202, 22.344], [1.249, 9.45, 22.344], [10.001, 1.792, 20.335], [6.488, 0.362, 16.8], [6.448, 5.877, 16.761], [8.249, 9.449, 22.344], [9.994, 6.955, 18.243], [4.861, 4.521, 16.926], [6.624, 7.153, 18.242], [4.75, 9.45, 22.344], [3.113, 7.169, 18.185], [6.5, 9.767, 20.524], [6.498, 1.794, 20.335], [10.0, 9.767, 20.524], [6.071, 7.58, 14.404], [8.274, 3.102, 18.447], [1.533, 8.696, 13.111], [2.999, 8.3, 21.915], [4.746, 7.01, 22.282], [4.605, 3.115, 18.312], [10.0, 3.05, 21.917], [3.236, 3.426, 15.853], [4.75, 5.635, 20.814], [8.252, 4.2, 22.345], [8.252, 7.008, 22.285], [4.751, 1.76, 22.291], [8.243, 4.47, 16.774], [2.999, 4.519, 20.526], [2.979, 0.695, 16.666], [3.084, 5.844, 16.701], [10.0, 4.514, 20.522], [6.5, 3.05, 21.918], [10.0, 8.299, 21.915], [6.531, 3.284, 16.669], [1.25, 7.008, 22.288], [4.751, 0.388, 20.819], [2.994, 7.046, 20.33], [4.719, 5.886, 18.681], [1.25, 1.759, 22.29], [2.889, 8.541, 16.642], [6.412, 5.748, 13.813], [1.324, 9.978, 16.794], [3.001, 1.797, 20.336], [3.608, 7.96, 13.514], [9.929, 2.001, 18.052], [3.0, 3.052, 21.919], [5.034, 8.342, 17.929], [10.123, 9.303, 12.705], [2.938, 1.966, 18.247], [6.501, 4.517, 20.526], [6.5, 7.043, 20.332], [6.57, 1.852, 18.187], [8.263, 5.78, 18.657], [1.31, 0.579, 18.679], [9.619, 3.064, 16.294], [8.251, 0.385, 20.817], [1.249, 5.637, 20.814], [8.26, 0.596, 18.749], [8.295, 8.277, 17.904], [8.25, 1.758, 22.286], [1.251, 0.387, 20.818], [1.262, 3.087, 18.064], [8.252, 5.634, 20.815], [10.003, 7.042, 20.332], [6.5, 8.3, 21.914], [3.001, 9.771, 20.527], [9.674, 6.724, 14.934], [8.181, 9.889, 16.541], [3.403, 6.244, 12.314], [5.244, 5.853, 12.302], [5.107, 4.582, 14.792], [2.744, 6.849, 15.056], [9.619, 9.697, 18.602], [8.977, 0.619, 14.099], [0.653, 8.518, 17.999], [1.348, 4.687, 16.972], [3.818, 2.906, 13.101], [9.004, 8.637, 15.166], [10.118, 5.766, 16.66], [9.472, 0.803, 12.02], [9.166, 2.424, 14.423]]}, "run_times": ["melt and quench of 2 cells with the learned potential PET-MAD, 64 runs (159 atoms): 2,486 to 4,878 s each on 4 vCPUs (AMD EPYC, Intel Xeon).", "r²SCAN relaxation, 127 runs (159 atoms): 87 to 1,360 s each on 16 vCPUs (AMD EPYC, Intel Xeon).", "HSE06 single point, 4 runs (159 atoms): 569 to 758 s each on 16 vCPUs (Intel Xeon)."]}